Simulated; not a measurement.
{"formula": "TaCo3In2", "space_group": "P4/mmm", "property": "magnetocrystalline anisotropy and orbital moments", "method": {"name": "r²SCAN with spin–orbit coupling, in the projected form, by second variation, summed by tetrahedra", "program": "dft", "known_error": "On 20 ferromagnetic metals in our tests, given their measured structures and orders, it had the measured easy direction for 16 and the anisotropy constant within a factor of two for 10, but another order can reverse its sign. r²SCAN has no unique form for spins that can tilt. On 60 random magnets with small cells, in the DFT code but with smearing, older PAW data and coarser k-meshes, the spin–orbit part in its multicollinear form, which we trust less, differed from the projected form's by a median of 21%, and had the other sign for 6. In the projected form, second variation came within 10% of self-consistent runs for 56 of the 58 of those that had both."}, "notes": ["With so heavy an element, second variation can be a third off a self-consistent result.", "The anisotropy is for 0 K, and includes the dipolar energy. We haven't tested the orbital moments against measurements.", "The remaining notes are on the crystal's structure and ground state.", "r²SCAN puts the magnetic metals Cr, Fe and Co too low in energy beside many of their compounds, so one that has been made can seem unstable, most of all where that element is among its competing phases.", "r²SCAN can give a metal moments that are too large, or that the real one lacks, and can choose the wrong order."], "values": {"anisotropy_constant_MJ_per_m3": 0.15, "anisotropy_energy_meV_per_magnetic_atom": 0.028, "easy_axis": "c", "direction_is_clear_of_the_k_point_error": true, "orbital_moments_μB": {"spins along c": {"Co1": 0.045, "Co2": 0.071, "In": -0.002}, "spins along a": {"Co1": 0.057, "Co2": 0.061, "In": -0.001}}}, "structure": {"cell": {"a": 3.115, "c": 9.208}, "sites": [["Ta", "1a", 0, 0, 0], ["Co", "1d", 0.5, 0.5, 0.5], ["Co", "2h", 0.5, 0.5, 0.1483], ["In", "2g", 0, 0, 0.3321]], "relaxed_in": "r²SCAN", "starting_structure": "a guess, made by putting other elements into a known structure and scaling its cell"}, "ground_state": {"method": "r²SCAN", "program": "dft", "energy_above_hull_meV_per_atom": 89, "magnetic_order": "antiferromagnetic"}, "notes_on_the_results": {"notes": ["In the calculated order, spins are opposed in all of the Co2–Co2 pairs at 2.73 Å and in none of the Co1–Co1 pairs at 3.12 Å. An element's sites are numbered as they come in the structure. The real crystal's pattern can be another.", "Spin–orbit coupling is added to the collinear state by second variation. In r²SCAN the spin moments within atomic spheres are Co1 ±1.11, Co2 ±1.20 μB.", "The easy axis is c. Spins at right angles to it, along a, cost 0.0278 meV per magnetic atom more, so K = 0.150 MJ/m³, to within about 0.038 from the k-points and how they are summed.", "In meV per magnetic atom, the energy along a less that along c is made of +0.041 from spin–orbit coupling in second variation with smearing, +0.000 from removing the smearing and −0.013 from the dipolar fields between the atoms (without a sample's shape). Half the change in each element's spin–orbit energy is Ta +0.010, Co +0.055, In −0.016. That splits what two elements cause together equally between them, and would add up to the first part if second order were exact.", "Orbital moments are means over a site's atoms, projected on orthogonalised (Löwdin) atomic orbitals, in second variation, and positive where parallel to the atom's spin.", "The dipolar part is summed over the spin density of the run without spin–orbit coupling. It leaves out each atom's field on itself, taking an atom to be all the points that lie nearest to it.", "In its projected form, r²SCAN sees the spin density only along the direction that is being tested, so a tilt of the spins away from that direction has no exchange field.", "The finest k-mesh has 1,936 points. The directions' energies are summed on it by tetrahedra, which have no smearing but converge more slowly with the k-mesh. The density, the spin and orbital moments and the elements' shares have a Gaussian smearing of 0.1 eV. The PAW data and the cutoff, of 561 eV, are the defaults of the DFT code."]}, "run_times": {"this_property": ["r²SCAN single point (12 atoms, 242 k-points, spin-polarised): 48 s on 4 vCPUs (Intel Xeon).", "NumPy and SciPy, dipolar sum over the spin density: 9 s on 4 vCPUs (Intel Xeon).", "r²SCAN single point with force-theorem magnetic anisotropy, continued from the converged state, 2 runs (12 atoms, 242 k-points, spin-polarised): 3.3 min and 9.9 min (1,936-point k-mesh for the non-self-consistent bands) on 4 vCPUs (Intel Xeon).", "Together these used 57 vCPU-minutes."]}}